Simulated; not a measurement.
{"formula": "ZnGeSb2", "space_group": "I-42d", "property": "lattice thermal conductivity", "of": {"temperature_K": 300}, "method": {"name": "the phonons' Boltzmann equation with three-phonon, four-phonon and isotope scattering, and wave-like tunnelling between branches, on forces from r²SCAN+rVV10", "program": "The DFT code, phono3py 4.13 and FourPhonon 1.3, with our own scripts for the force constants", "known_error": "In our test of r²SCAN near 300 K on 44 crystals that are bonded in three dimensions, it lay typically 13% above single crystals' measured values and 50% above polycrystals', and one in ten was off by a factor of 2."}, "notes": ["The crystal is taken as perfectly ordered, and any mixing of its elements on one kind of site, as in a solid solution, would usually lower the conductivity, and greatly if their masses differ widely.", "The conductivity is a mean over directions, for the perfect lattice as it is at 0 K, whether or not that survives to this temperature.", "The force constants were fitted to the forces in 140 randomly displaced supercells, without the long-range forces of Born charges, for which the crystal's gap in r²SCAN+rVV10 is too narrow.", "The strongest bonds set the cubic forces' share, which says little of a loosely held atom.", "The carriers' medians are weighted by the heat that each mode carries, and that of the free path needn't be the product of the other two. These medians follow whichever modes still carry the heat, so more scattering can raise them.", "Branches are counted from the lowest at each wavevector.", "The phonons' mesh has 1,210 wavevectors, and a listed mode's share of the heat is that of all its equivalent wavevectors together. The modes nearest Γ also stand for the longer waves that the mesh misses, so their shares, and those of the lowest frequencies, depend on the mesh.", "Tunnelling between branches is in the conductivity, and is left out of the shares of the heat and of the medians.", "The grains' walls are taken to scatter every phonon. The values by axis within one grain have the bulk crystal's tunnelling.", "Wavevectors q are in the reciprocal axes of the conventional cell.", "The values leave out spin–orbit coupling.", "The remaining notes are on the crystal's structure and ground state.", "With spin–orbit coupling a gap in r²SCAN+rVV10 is usually too narrow, so it needn't be nearer the real one than the gap without."], "caution": "The crystal's structure or ground state is in some doubt; see the notes after the results.", "values": {"conductivity_W_per_m_K": 17, "conductivity_by_axis_W_per_m_K": {"a": 17, "b": 17, "c": 16}, "isotopically_pure_conductivity_W_per_m_K": 17, "conductivity_in_100_nm_grains_W_per_m_K": 6.3, "conductivity_by_axis_within_one_100_nm_grain_W_per_m_K": {"a": 6.6, "b": 6.6, "c": 5.8}, "frequency_below_which_heat_is_carried_in_100_nm_grains_cm-1": {"50%": 56, "90%": 109}, "percent_of_heat_by_the_lowest_three_branches_in_100_nm_grains": 47, "lattice_thermal_diffusivity_mm2_per_s": 12, "isochoric_heat_capacity_MJ_per_m3_K": 1.41, "heat_carriers": {"median_free_path_nm": 240, "median_speed_km_per_s": 2.2, "median_lifetime_ps": 110, "percent_of_heat_capacity_that_carries_half_the_heat": 1.1}, "frequency_below_which_heat_is_carried_cm-1": {"50%": 36, "90%": 78}, "percent_of_heat_by_frequency_cm-1": {"0 to 20": 21, "20 to 40": 36, "40 to 60": 22, "60 to 80": 11, "80 to 100": 4, "100 to 120": 2, "over 120": 3}, "percent_of_heat_by_branch": {"1": 25, "2": 27, "3": 22, "4": 3, "5": 3, "6": 5, "7 to 24": 15}, "modes_that_carry_the_most_heat": [{"branch": 3, "at": "q = (1/11, 0, 0)", "equivalent_wavevectors": 4, "frequency_cm-1": 19, "speed_km_per_s": 3.9, "lifetime_ps": 440, "percent_of_heat": 4.2}, {"branch": 3, "at": "q = (1/11, 0, 1/5)", "equivalent_wavevectors": 8, "frequency_cm-1": 31, "speed_km_per_s": 4.0, "lifetime_ps": 220, "percent_of_heat": 4.2}, {"branch": 1, "at": "q = (1/11, 0, 0)", "equivalent_wavevectors": 4, "frequency_cm-1": 12, "speed_km_per_s": 2.5, "lifetime_ps": 660, "percent_of_heat": 2.7}, {"branch": 2, "at": "q = (1/11, 0, 0)", "equivalent_wavevectors": 4, "frequency_cm-1": 13, "speed_km_per_s": 2.5, "lifetime_ps": 620, "percent_of_heat": 2.5}, {"branch": 3, "at": "q = (0, 0, 1/5)", "equivalent_wavevectors": 2, "frequency_cm-1": 21, "speed_km_per_s": 3.8, "lifetime_ps": 450, "percent_of_heat": 2.4}, {"branch": 2, "at": "q = (1/11, 0, 1/5)", "equivalent_wavevectors": 8, "frequency_cm-1": 19, "speed_km_per_s": 2.5, "lifetime_ps": 310, "percent_of_heat": 2.4}, {"branch": 3, "at": "q = (1/11, 1/11, 0)", "equivalent_wavevectors": 4, "frequency_cm-1": 30, "speed_km_per_s": 4.0, "lifetime_ps": 260, "percent_of_heat": 2.4}, {"branch": 1, "at": "q = (1/11, 0, 1/5)", "equivalent_wavevectors": 8, "frequency_cm-1": 14, "speed_km_per_s": 1.9, "lifetime_ps": 540, "percent_of_heat": 2.2}], "heat_capacity_weighted_anharmonic_linewidth_percent_of_frequency": 0.63, "cubic_forces_at_classical_thermal_displacements_percent_of_harmonic": 18, "four_phonon_percent_of_heat_carrying_phonons_scattering": 14, "tunnelling_percent_of_conductivity": 1}, "structure": {"cell": {"a": 6.089, "c": 12.104}, "sites": [["Zn", "4a", 0, 0, 0], ["Ge", "4b", 0, 0, 0.5], ["Sb", "8d", 0.2455, 0.25, 0.125]], "relaxed_in": "r²SCAN+rVV10", "starting_structure": "a calculated one, made by putting other elements into a structure from the Materials Project or the Crystallography Open Database and relaxing it with the learned potential PET-OMat"}, "ground_state": {"method": "r²SCAN+rVV10", "program": "dft", "energy_above_hull_meV_per_atom": 15, "magnetic_order": "none"}, "notes_on_the_results": {"notes": ["The conductivity would be 18% higher without four-phonon scattering, and unchanged in the relaxation-time approximation.", "Our own correction for the longest sound waves, which phono3py's mesh samples poorly, gives 12% of the conductivity.", "By the fitted force constants, the lowest optical mode at Γ is 52 cm⁻¹, moving the atoms mostly perpendicular to c, with 59% of its kinetic energy on Sb, 28% on Zn and 13% on Ge; and the lowest mode of the waves that double the cell, at q = (1/2, 1/2, 0), is 41 cm⁻¹, with 62% of its kinetic energy on Sb, 23% on Zn and 16% on Ge.", "A separate calculation of its harmonic spectrum, by frozen waves, found no imaginary mode at its own wavevectors.", "The remaining notes are on the crystal's structure and ground state.", "In r²SCAN+rVV10, a gap as narrow as this crystal's is often half the real one, or less."]}, "run_times": {"this_property": ["Drawing of randomly displaced supercells: 1 s on 4 vCPUs (AMD EPYC).", "r²SCAN+rVV10 single point, 144 runs: from 13 s (24 atoms, 32 k-points) to 2.2 min (40 atoms, 60 k-points) on 16 vCPUs, summing to 66 min.", "phono3py and FourPhonon, phonon Boltzmann transport with three-phonon scattering and randomly sampled four-phonon processes, after a fit of force constants to given forces (8 atoms, 1,210 three-phonon q-points): 3.5 min on 16 vCPUs (Intel Xeon).", "Together these used 19 vCPU-hours."]}}